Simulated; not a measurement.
{"formula": "RuPtAl2", "space_group": "Fm-3m", "property": "relaxed structure and formation energy", "method": {"name": "r²SCAN", "program": "our DFT code", "known_error": "On alloys and other crystals with few anions or none in our tests, it missed measured formation enthalpies by 0.05 eV per atom and volumes by 1.5% on average. Its competing phases and elements may have used any of our builds. Put on one zero, their energies agreed within 0.13 meV per atom in nine of ten, but about one magnetic run in fifty ended in another state."}, "notes": ["A learned potential took the relaxation's first steps, and DFT finished it. No distortion of lower symmetry was looked for, except any that an order of spins or orbitals brings, so the crystal may be unstable against one.", "The values with spin–orbit coupling rest on a further run, with no atom moved. All the others leave it out. In our tests on six compounds, our DFT code and VASP differed by 0.01 eV per atom on average in the coupling's effect on the formation energy.", "The hull is built from a list of measured and predicted phases of these elements, in the same method. Most of those were relaxed by a learned potential and then loosely by DFT, which in a few left the potential's cell as it was.", "In our tests the cohesive energies of 22 transition metals missed by 0.4 eV per atom on average, and a compound carries its elements' errors in proportion.", "The states at the Fermi level are averaged over about 0.1 eV.", "The formation energy is relative to hcp Ru, fcc Pt and fcc Al.", "The relaxed crystal is itself among the listed phases, one from the Materials Project."], "caution": "Some of these results are doubtful; see the notes after them.", "values": {"formation_energy_eV_per_atom": -0.974, "energy_above_hull_meV_per_atom": 36, "cohesive_energy_eV_per_atom": 5.76, "band_gap_eV": 0.0, "states_at_fermi_level_per_eV_per_atom": 0.26, "unenhanced_sommerfeld_coefficient_mJ_per_K2_per_mol_of_atoms": 0.6, "density_g_per_cm3": 10.73, "volume_Å3_per_atom": 13.55, "magnetic_order": "none", "formation_energy_with_spin_orbit_eV_per_atom": -0.961, "band_gap_with_spin_orbit_eV": 0.0, "states_at_fermi_level_with_spin_orbit_per_eV_per_atom": 0.26, "dimensions_of_bonding": 3, "is_polar": false, "nearest_neighbours_Å": {"Pt–Al": 2.6, "Ru–Al": 2.6}, "neighbours": {"Ru": "8 Al at 2.60 Å and 6 Pt at 3.00 Å", "Pt": "8 Al at 2.60 Å and 6 Ru at 3.00 Å", "Al": "4 Ru at 2.60 Å, 4 Pt at 2.60 Å and 6 Al at 3.00 Å"}, "lowest_mixture_of_other_formulas": [{"formula": "Ru2PtAl3", "space_group": "Cmmm", "share_of_atoms": 0.75, "formation_energy_eV_per_atom": -0.948, "structure_is_by_analogy": true}, {"formula": "PtAl", "space_group": "P2_13", "share_of_atoms": 0.25, "formation_energy_eV_per_atom": -1.11, "structure_is_from": "the Materials Project"}], "energy_above_that_mixture_meV_per_atom": 15}, "structure": {"cell": {"a": 6.008}, "sites": [["Ru", "4a", 0, 0, 0], ["Pt", "4b", 0.5, 0.5, 0.5], ["Al", "8c", 0.25, 0.25, 0.25]], "relaxed_in": "r²SCAN", "before_relaxation": {"source": "a calculated one from the Open Quantum Materials Database", "space_group": "Fm-3m", "cell": {"a": 6.057}, "sites": [["Ru", "4a", 0, 0, 0], ["Pt", "4b", 0.5, 0.5, 0.5], ["Al", "8c", 0.25, 0.25, 0.25]]}}, "notes_on_the_results": {"notes": ["The crystal lies 36 meV per atom above another structure of this formula, one from OQMD in space group P4/mmm. That structure has a formation energy of −1.010 eV per atom and 13.6 Å³ per atom, and is listed with 4 atoms in its primitive cell. On its own mesh of k-points, that structure's gap is zero in r²SCAN.", "No lower state came from starting with parallel spins."]}, "run_times": {"relaxation_and_ground_state": ["The learned potential PET-MAD, first guess at the structure, which DFT may not use (4 atoms): 15 s on 4 vCPUs (AMD EPYC).", "Our DFT code, r²SCAN single point, 4 runs (4 atoms): from 5 s to 9 s (both of those: 9×9×9 k-mesh, spin-polarised, light settings) on 4 vCPUs (Intel Xeon), summing to 30 s.", "Our DFT code, r²SCAN relaxation, 2 runs (4 atoms, 5 steps): 10 s (9×9×9 k-mesh) and 22 s (16×16×16 k-mesh) on 4 vCPUs (Intel Xeon).", "Our DFT code, r²SCAN single point with band energies (4 atoms, 9×9×9 k-mesh, bands at 145 k-points): 4 s on 4 vCPUs (AMD EPYC).", "Our DFT code, r²SCAN single point with density of states (4 atoms, 14×14×14 k-mesh): 6 s on 4 vCPUs (AMD EPYC).", "Our DFT code, r²SCAN+SOC single point with density of states (4 atoms, 14×14×14 k-mesh): 6 s on 16 vCPUs (AMD EPYC).", "Together these used 7.4 vCPU-minutes."]}}